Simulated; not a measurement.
{"formula": "Rb3La2AcSe6", "space_group": "C2/m", "property": "band gap", "method": {"name": "HSE06, without phonons or spin–orbit coupling, but for the values that name the coupling", "program": "dft", "known_error": "In our tests on 150 semiconductors to which it gave 1 to 4 eV, HSE06 missed the measured gap by 0.3 eV on average, and was up to about 1 eV too narrow in ionic ones."}, "notes": ["The change that spin–orbit coupling makes to the gap is from HSE06 made self-consistent with it.", "In our tests on 16 gaps under 4 eV, HSE06 with the coupling was 0.2 eV narrower than measured on average, and it can be 1 eV narrower in an ionic crystal.", "Coordinates of k are in the reciprocal axes of the conventional cell."], "values": {"band_gap_eV": 3.09, "gap_type": "indirect", "valence_top_at": "Γ", "conduction_bottom_at": "zone-boundary point k = (0, 1, 0)", "least_direct_gap_eV": 3.29, "least_direct_gap_at": "zone-boundary point k = (0.5, 0.5, −0.5)", "band_gap_with_spin_orbit_eV": 2.93, "least_direct_gap_with_spin_orbit_eV": 3.22}, "structure": {"cell": {"a": 7.771, "b": 13.461, "c": 8.305, "beta": 108.19}, "sites": [["Rb", "2a", 0, 0, 0], ["Rb", "4g", 0, 0.3343, 0], ["La", "4h", 0, 0.1667, 0.5], ["Ac", "2d", 0, 0.5, 0.5], ["Se", "4i", 0.2284, 0, 0.7068], ["Se", "8j", 0.2393, 0.3297, 0.7069]], "relaxed_in": "r²SCAN+rVV10", "starting_structure": "a calculated one from the Alexandria database"}, "ground_state": {"method": "r²SCAN+rVV10", "program": "dft", "energy_above_hull_meV_per_atom": 2, "band_gap_eV": 2.65, "band_gap_with_spin_orbit_eV": 2.52, "magnetic_order": "none"}, "run_times": {"this_property": ["HSE06 single point with band energies, 2 runs (12 atoms): 16 s (12 k-points, bands at 1 k-point) and 28 s (3×3×3 k-mesh, bands at 6 k-points) on 32 vCPUs (Intel Xeon).", "HSE06+SOC single point with band energies (12 atoms, 12 k-points, bands at 1 k-point): 6.4 min on 32 vCPUs (Intel Xeon).", "Together these used 3.8 vCPU-hours."]}}